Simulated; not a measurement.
{"formula": "HfV6P4", "space_group": "P-6m2", "property": "Bader charges", "method": {"name": "r²SCAN, with Bader's analysis of the density", "program": "our DFT code", "known_error": "In our tests on over 100 crystals, our DFT code's and VASP's mean charges of an element differed by 0.01 e in the median, and by about 0.3 e at most, in perchlorates, where our DFT code's match a calculation with all the electrons."}, "notes": ["Sites are numbered by element in the order of the structure's list, and are given only where an element's atoms differ by 0.05 e or more.", "A Bader charge is not an oxidation state: in a salt it's usually smaller, and in an alloy it also counts how the atoms share the space.", "Our own script averages the atoms' charges, and gives any maximum of the density on a bond between two like atoms of a non-metal or metalloid to those atoms.", "Electrons between the atoms, as in an electride, count as an atom's unless the density has a maximum there.", "The values leave out spin–orbit coupling.", "The remaining notes are on the crystal's structure and ground state.", "r²SCAN can give a metal moments that are too large, or that the real one lacks, and can choose the wrong order."], "values": {"mean_charges_e": {"Hf": 1.58, "V": 0.88, "P": -1.71}, "charges_of_unlike_sites_e": {"V1": 0.96, "V2": 0.79, "P1": -1.91, "P2": -1.64}, "mean_basin_volumes_Å3": {"Hf": 13.9, "V": 10.4, "P": 18.1}}, "structure": {"cell": {"a": 7.248, "c": 3.271}, "sites": [["Hf", "1a", 0, 0, 0], ["V", "3j", 0.5323, 0.4677, 0], ["V", "3k", 0.2015, 0.7985, 0.5], ["P", "1c", "1/3", "2/3", 0], ["P", "3k", 0.8202, 0.1798, 0.5]], "relaxed_in": "r²SCAN", "starting_structure": "a calculated one, made by putting other elements into a structure from the Materials Project or the Crystallography Open Database and relaxing it with the learned potential PET-OMat"}, "ground_state": {"method": "r²SCAN", "program": "our DFT code", "energy_above_hull_meV_per_atom": 59, "magnetic_order": "ferrimagnetic"}, "run_times": {"this_property": ["Our DFT code, r²SCAN single point with Bader charges (11 atoms, 735 k-points, spin-polarised): 43 s on 16 vCPUs (AMD EPYC)."]}}